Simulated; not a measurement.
{"formula": "LiFeMoO4Cl", "space_group": "P2_1/m", "property": "orbital make-up of the electronic states", "method": {"name": "r²SCAN+U (U = 2.5 eV on Fe and 2.7 eV on Mo), with Löwdin's projections of the states", "program": "our DFT code", "known_error": "In our tests on eleven compounds of Cr to Ni, VASP's U, which acts on other orbitals than our DFT code's, gave the d states 1 to 9 points more of the valence edge, in one made the lowest empty state another band's, and moved the d states' centre up by up to 0.4 eV and the anion's p down by up to 0.6 in the five where those were compared, while another choice of orbitals often changes a share by 10 to 60% of itself."}, "notes": ["Our DFT code projects the states on free atoms' orbitals, made orthogonal by Löwdin's method, and our own script averages over energy, so counts and shares are approximate.", "A shell's centre is the mean energy of the middle 80% of its filled states, over all its element's atoms, and its marks are the means around their 10% and 90% points. Its count includes its share of the bonds, so a formally empty shell has one too.", "What a shell has below the lowest energy that is counted, as in the 2s bands of N, O and F, is left out, so its count can be short.", "Energies are from the valence-band top, and states are counted down to −12 eV. A shell may have gaps between its marks, so its centre is a mean and needn't be a level. Weight in a distant band can pull a mark far out, and the centre too.", "The U lowers the filled states of the shell that it acts on and raises the empty ones, so these figures depend on its size.", "The shares of the highest filled and the lowest empty state are means over any states that are degenerate with them. Those within 0.3 eV can differ, since a flatter band nearby can outweigh that state.", "The rest of the states lies in shells that aren't named, such as most elements' outer s, or in no orbital, as between the atoms. Most metals' empty p shells aren't projected on, so their neighbours' counts and shares take in part of that weight.", "The remaining notes are on the crystal's structure and ground state.", "In our tests on oxides, the gap in r²SCAN with a U missed measured ones by 0.5 eV on average, and was about as often too wide as too narrow.", "r²SCAN+U can choose the wrong magnetic order, or give one to a crystal that really has none."], "caution": "The crystal's structure or ground state is in some doubt; see the notes after the results.", "values": {"filled_shells": {"Fe 3d": {"electrons_per_atom": 6.1, "centre_eV": -3.37, "lower_mark_eV": -6.0, "upper_mark_eV": -0.4}, "Mo 4d": {"electrons_per_atom": 3.4, "centre_eV": -5.5, "lower_mark_eV": -6.5, "upper_mark_eV": -3.8}, "O 2p": {"electrons_per_atom": 4.9, "centre_eV": -3.96, "lower_mark_eV": -6.2, "upper_mark_eV": -2.1}, "Cl 3p": {"electrons_per_atom": 5.7, "centre_eV": -2.79, "lower_mark_eV": -4.8, "upper_mark_eV": -1.8}}, "shares_within_0.3_eV_of_the_valence_band_top_percent": {"Fe 3d": 86, "Cl 3p": 5, "O 2p": 5, "Mo 4d": 2, "the rest": 1}, "shares_within_0.3_eV_of_the_conduction_band_bottom_percent": {"Mo 4d": 50, "O 2p": 28, "Fe 3d": 14, "the rest": 8}, "shares_of_the_highest_filled_state_percent": {"Fe 3d": 84, "O 2p": 8, "Cl 3p": 6, "Mo 4d": 1, "the rest": 1}, "shares_of_the_lowest_empty_state_percent": {"Mo 4d": 48, "O 2p": 26, "Fe 3d": 19, "the rest": 8}}, "structure": {"cell": {"a": 5.061, "b": 6.879, "c": 7.094, "beta": 91.85}, "sites": [["Li", "2a", 0, 0, 0], ["Fe", "2e", 0.3193, 0.25, 0.2505], ["Mo", "2e", 0.5002, 0.25, 0.7632], ["O", "2e", 0.2467, 0.25, 0.9316], ["O", "2e", 0.3526, 0.25, 0.5389], ["O", "4f", 0.2975, 0.5396, 0.2058], ["Cl", "2e", 0.8119, 0.25, 0.2261]], "relaxed_in": "r²SCAN+U (U = 2.5 eV on Fe and 2.7 eV on Mo)", "starting_structure": "a measured one from the Crystallography Open Database"}, "ground_state": {"method": "r²SCAN+U", "program": "our DFT code", "energy_above_hull_meV_per_atom": 0, "magnetic_order": "antiferromagnetic"}, "notes_on_the_results": {"notes": ["The remaining notes are on the crystal's structure and ground state.", "The electrons with a U may settle in several states, and this is the lowest that a search found in this cell."]}, "run_times": {"this_property": ["Our DFT code, r²SCAN+U single point with density of states (32 atoms, 48 k-points, 384-point k-mesh for the density of states, spin-polarised): 3.0 min on 16 vCPUs (AMD EPYC)."]}}